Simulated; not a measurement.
{"formula": "RbLiZnBr4", "space_group": "P2_1/m", "property": "band gap", "method": {"name": "HSE06, without phonons or spin–orbit coupling, but for the values that name the coupling", "program": "dft"}, "notes": ["Coordinates of k are in the reciprocal axes of the conventional cell."], "values": {"band_gap_eV": 4.75, "gap_type": "direct", "valence_top_at": "Γ", "conduction_bottom_at": "Γ", "least_direct_gap_eV": 4.75, "band_gap_with_spin_orbit_eV": 4.7}, "structure": {"cell": {"a": 6.363, "b": 7.482, "c": 9.094, "beta": 106.09}, "sites": [["Rb", "2e", 0.237, 0.25, 0.0771], ["Li", "2e", 0.3009, 0.25, 0.6518], ["Zn", "2e", 0.8141, 0.25, 0.6737], ["Br", "2e", 0.5092, 0.25, 0.4538], ["Br", "2e", 0.6464, 0.25, 0.8884], ["Br", "4f", 0.0644, 0.0018, 0.7203]], "relaxed_in": "r²SCAN+rVV10", "starting_structure": "a calculated one from the Alexandria database"}, "ground_state": {"method": "r²SCAN+rVV10", "program": "dft", "energy_above_hull_meV_per_atom": 29, "band_gap_eV": 4.05, "magnetic_order": "none"}, "notes_on_the_results": {"notes": ["The valence bands are as high at the zone-boundary point k = (0, 0, 0.5), to within 0.01 eV.", "The gap with spin–orbit coupling is HSE06's, less the 0.05 eV that the coupling takes from the gap in r²SCAN on this structure."], "on_the_method": {"known_error": "In our tests on ten ionic halides to which it gave 4 to 6 eV, HSE06 was 1.1 to 2.6 eV narrower than the measured band gap."}}, "run_times": {"this_property": ["HSE06 single point with band energies (14 atoms, 18 k-points, bands at 2 k-points): 16 s on 16 vCPUs (Intel Xeon).", "r²SCAN single point, 2 runs (14 atoms): 12 s (24 k-points) and 23 s (90 k-points) on 4 vCPUs (Intel Xeon).", "r²SCAN single point with band energies (14 atoms, 24 k-points, bands at 71 k-points): 13 s on 16 vCPUs (Intel Xeon).", "r²SCAN single point with band energies (14 atoms, 24 k-points, bands at 20 k-points): 15 s on 4 vCPUs (Intel Xeon).", "r²SCAN+SOC single point with band energies (14 atoms, 24 k-points, with a search for the band edges over many further k-points): 24 s on 16 vCPUs (Intel Xeon).", "Together these used 17 vCPU-minutes.", "Of these, the runs added for a study of the band edges with spin–orbit coupling (methods run: r²SCAN, r²SCAN+SOC) used 13 vCPU-minutes.", "A calculation may also rest on runs that weren't added for it."]}}